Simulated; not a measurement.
{"material": "amorphous SiO₂/largely crystalline HfO₂ with an oxide layer of In, at 3.6×10¹⁴ cations/cm²", "family": "thinner and thicker dipole layers between amorphous silica and largely crystalline hafnia", "design": {"dopant": "In", "codopant": null, "share": 50, "cations": 4}, "added_cations_1e14_per_cm2": {"In": 3.63}, "method": "Learned potentials made this structure. NEP89 quenched the two films, and PET-MAD relaxed them, and then, with every mass set to 25 u, melted the middle of the stack at 5000 K, held it at 3200 K for 4.5 ps, cooled it to 1400 K in 9 ps and then to 100 K, and relaxed it. r²SCAN at 500 eV (PAW, Γ point, dipole correction) then relaxed it for up to 12 steps, towards 0.12 eV/Å. Atoms tagged 0 stayed where the potentials put them, and those tagged 2 moved as one body. The undoped stacks' and crystalline oxides' values were calculated beforehand in the DFT code, with the same PAW files. A threshold shift is the vacuum step of a blank, which is the same stack with a layer of HfO₂, less this stack's. The blank's layer has as many cations as this one. What HSE06 adds to the blank is taken from a blank with eight. No cell was tested for whether bonds still join the silica to the hafnia.", "check_against_measurements": "At this dose the method failed its check. With La, Al and Y, mean shifts from the blank were 0.165 V off, where predicting no shift gives 0.166, though the three came out in the measured order. From the stack with no layer, which wasn't the check's zero, they were 0.05 V off. The measured values were interpolated or scaled from other doses, and the other elements and quantities are unchecked at this one. No measured shift was compared for In.", "limits": "There is no silicon channel, gate metal or fixed charge, and the layer was put at the interface by hand. The potentials have no explicit long-range electrostatics. PET-MAD's energies favour large dipoles more than r²SCAN's do, so it probably exaggerates differences between layers. The slab's free faces can set its gap. The melt's height is fixed by an assumed volume for each oxide, which the added thickness mostly repeats.", "note": "This is one small glass. Its step scatters from glass to glass by 0.6 to 1.2 V, depending on the layer, so only the mean of many is a prediction. A state's shares are as the DFT code divides it among the atoms, and another division would give other shares.", "zero_of_the_shifts": "The blank only adds HfO₂ to HfO₂, which should shift nothing, yet its vacuum step lies 0.21 ± 0.05 V from that of the stack with no layer, for an unknown cause. So the zero of these shifts is unsure by about that much, and those from the blank were mostly more negative than the measured ones. This layer's mean shift is negative from the blank and positive from the stack with no layer, so the calculation doesn't show which way it moves a threshold.", "threshold_shift_of_all_cells_V": {"mean": -0.152, "standard_error": 0.062, "cells": 127, "mean_from_the_stack_with_no_layer": 0.06}, "r2SCAN": {"vacuum_step_hafnia_less_silica_eV": -2.172, "slab_gap_eV": 3.704, "highest_filled_state_shares": {"O": 0.96, "Si": 0.03, "Hf": 0.0, "In": 0.01}, "lowest_empty_state_shares": {"O": 0.56, "Si": 0.01, "Hf": 0.2, "In": 0.22}, "threshold_shift_V": 0.504, "largest_force_left_eV_per_angstrom": 0.082, "dopants": {"In": {"effective_coordination_number": 4.47, "oxygen_bond_angstrom": 2.092, "share_of_its_oxygens_on_Si": 0.47, "share_of_its_oxygens_on_Hf": 0.53}}, "Si_O_Si_bridges": 43, "oxygens_on_one_Si": 10, "O_O_bonds": 0}, "structure_from_the_learned_potentials": {"cell_angstrom": [10.5, 10.5, 28.0], "elements": "O O O Si O O Si O O Si Si Si O O Si Si O Si O Si O Si Si Si O O Si O Si O O O Si Si O O Si O O Si O O Si O O O O O O O O O O Si O Si Si O O Si O O O O O O O O Si O O O O O O O Hf Hf Hf Hf Hf Hf O Hf O Hf O O O O Hf O Hf O O O Hf O O Hf O O O O O O Hf Hf O O O O Hf Hf O O O O O O O O O O Hf O O O O O Hf Hf Hf Hf O Hf O Hf O O O O O Hf O In In O In O O O In O", "tags": "1001000010000011101111011111001000101000010000101111001100011000011101012112222121111112122211222211221111112121212121112122212122112222121212211111111111", "positions_angstrom": [[3.102, 6.0, 15.16], [1.394, 6.51, 7.522], [8.62, 4.161, 5.264], [1.792, 6.14, 11.682], [8.257, 10.079, 8.804], [5.277, 7.773, 5.736], [3.845, 8.242, 6.304], [9.301, 0.424, 6.703], [4.42, 8.54, 10.142], [4.896, 7.31, 9.015], [1.675, 0.043, 8.89], [8.517, 4.153, 8.392], [9.757, 8.275, 7.436], [2.667, 0.768, 7.853], [7.796, 9.7, 10.29], [6.001, 1.686, 10.893], [6.132, 2.13, 12.401], [6.628, 7.547, 6.59], [4.901, 6.087, 10.096], [2.399, 9.71, 13.845], [4.462, 1.801, 10.233], [8.355, 8.054, 11.838], [4.367, 3.67, 6.307], [3.095, 8.996, 10.981], [9.073, 9.471, 11.312], [1.268, 6.026, 13.214], [9.769, 5.918, 10.45], [1.077, 3.131, 14.407], [2.022, 5.938, 6.139], [6.277, 7.185, 8.157], [7.248, 8.164, 10.586], [3.202, 4.806, 6.173], [3.911, 0.792, 6.842], [8.727, 9.536, 7.354], [6.562, 2.631, 9.631], [3.847, 7.892, 7.908], [1.241, 1.752, 15.171], [3.892, 2.138, 5.884], [4.679, 3.568, 7.896], [0.535, 7.675, 8.242], [0.061, 2.708, 6.433], [0.71, 5.256, 10.84], [7.195, 4.681, 5.935], [7.486, 8.92, 6.522], [1.434, 8.998, 8.486], [0.747, 5.16, 5.422], [0.94, 9.016, 13.782], [3.81, 9.864, 6.061], [10.254, 7.126, 9.515], [6.686, 0.244, 10.781], [4.763, 6.998, 12.871], [4.212, 3.274, 13.876], [7.202, 4.192, 7.472], [10.064, 4.243, 6.084], [9.154, 6.644, 11.759], [4.738, 5.839, 11.731], [5.148, 2.332, 8.825], [7.341, 6.294, 5.873], [0.371, 0.977, 8.689], [5.69, 3.427, 13.285], [2.304, 10.29, 10.346], [2.702, 7.331, 5.55], [9.688, 4.899, 7.535], [8.979, 2.593, 8.509], [5.714, 4.137, 5.457], [3.172, 5.224, 11.78], [5.74, 4.667, 12.187], [8.653, 4.92, 9.819], [9.943, 1.676, 7.557], [2.157, 7.612, 11.11], [5.21, 1.019, 7.838], [3.304, 9.582, 12.49], [10.028, 0.806, 22.736], [3.028, 7.064, 18.878], [10.23, 1.856, 18.496], [1.279, 3.199, 20.72], [3.032, 4.616, 21.201], [1.279, 1.954, 22.308], [8.285, 7.198, 22.311], [10.14, 5.638, 17.2], [6.531, 4.618, 21.2], [8.434, 3.065, 18.555], [7.932, 1.361, 17.483], [8.207, 8.192, 18.722], [4.589, 9.581, 17.311], [3.079, 0.394, 17.535], [5.044, 1.505, 17.312], [8.29, 8.448, 20.728], [8.43, 4.44, 17.048], [1.281, 5.727, 20.92], [10.032, 9.863, 21.214], [1.283, 8.448, 20.727], [1.376, 3.072, 18.527], [9.89, 7.056, 18.581], [10.035, 8.495, 22.69], [3.03, 8.497, 22.684], [8.28, 1.952, 22.306], [3.029, 3.249, 22.676], [7.716, 8.267, 13.252], [4.86, 7.591, 14.839], [10.03, 3.248, 22.681], [4.78, 0.478, 20.917], [9.983, 9.582, 19.086], [4.559, 7.085, 16.855], [6.551, 6.492, 15.247], [6.613, 7.073, 18.631], [4.817, 8.068, 18.611], [3.1, 5.746, 17.257], [4.782, 5.731, 20.913], [1.304, 4.509, 17.069], [6.528, 3.248, 22.672], [3.051, 4.365, 19.011], [3.029, 9.865, 21.21], [6.402, 10.459, 17.017], [3.035, 6.054, 22.729], [6.566, 3.749, 19.008], [8.283, 0.475, 20.921], [10.083, 4.334, 19.043], [1.259, 9.858, 17.227], [2.998, 1.813, 18.947], [3.03, 0.808, 22.732], [1.391, 7.05, 16.968], [1.278, 0.476, 20.923], [4.778, 3.205, 20.717], [6.53, 9.866, 21.209], [8.404, 9.254, 16.923], [6.532, 6.055, 22.728], [6.593, 9.668, 18.952], [8.286, 3.199, 20.719], [8.283, 5.728, 20.917], [9.837, 0.292, 17.284], [4.701, 3.071, 18.569], [4.779, 1.954, 22.302], [4.784, 7.201, 22.307], [10.031, 6.053, 22.733], [10.032, 4.614, 21.205], [10.317, 1.058, 15.54], [1.282, 7.2, 22.312], [4.701, 4.365, 17.036], [6.533, 8.497, 22.681], [2.921, 9.605, 19.136], [4.782, 8.453, 20.725], [6.528, 0.808, 22.73], [1.284, 8.328, 18.598], [1.948, 1.966, 16.688], [2.567, 4.39, 13.897], [8.043, 7.946, 15.161], [9.708, 6.743, 15.57], [1.236, 7.322, 14.847], [2.287, 0.725, 14.439], [6.765, 3.491, 14.473], [6.22, 9.19, 15.43], [6.549, 4.658, 16.074], [3.226, 8.813, 14.946]]}, "structure_after_r2SCAN": {"cell_angstrom": [10.5, 10.5, 28.0], "elements": "O O O Si O O Si O O Si Si Si O O Si Si O Si O Si O Si Si Si O O Si O Si O O O Si Si O O Si O O Si O O Si O O O O O O O O O O Si O Si Si O O Si O O O O O O O O Si O O O O O O O Hf Hf Hf Hf Hf Hf O Hf O Hf O O O O Hf O Hf O O O Hf O O Hf O O O O O O Hf Hf O O O O Hf Hf O O O O O O O O O O Hf O O O O O Hf Hf Hf Hf O Hf O Hf O O O O O Hf O In In O In O O O In O", "tags": "1001000010000011101111011111001000101000010000101111001100011000011101012112222121111112122211222211221111112121212121112122212122112222121212211111111111", "positions_angstrom": [[3.25, 5.899, 15.162], [1.394, 6.51, 7.522], [8.62, 4.161, 5.264], [1.852, 6.084, 11.679], [8.257, 10.079, 8.804], [5.277, 7.773, 5.736], [3.845, 8.242, 6.304], [9.301, 0.424, 6.703], [4.447, 8.528, 10.138], [4.896, 7.31, 9.015], [1.675, 0.043, 8.89], [8.517, 4.153, 8.392], [9.757, 8.275, 7.436], [2.667, 0.768, 7.853], [7.812, 9.684, 10.289], [6.019, 1.658, 10.872], [6.194, 2.086, 12.382], [6.628, 7.547, 6.59], [4.914, 6.074, 10.078], [2.568, 9.622, 13.882], [4.471, 1.806, 10.242], [8.432, 8.054, 11.83], [4.367, 3.67, 6.307], [3.118, 8.967, 10.972], [9.119, 9.472, 11.277], [1.366, 5.939, 13.223], [9.81, 5.895, 10.451], [1.266, 3.042, 14.468], [2.022, 5.938, 6.139], [6.277, 7.185, 8.157], [7.286, 8.145, 10.618], [3.202, 4.806, 6.173], [3.911, 0.792, 6.842], [8.727, 9.536, 7.354], [6.575, 2.603, 9.616], [3.847, 7.892, 7.908], [1.43, 1.65, 15.21], [3.892, 2.138, 5.884], [4.679, 3.568, 7.896], [0.535, 7.675, 8.242], [0.061, 2.708, 6.433], [0.754, 5.229, 10.833], [7.195, 4.681, 5.935], [7.486, 8.92, 6.522], [1.434, 8.998, 8.486], [0.747, 5.16, 5.422], [1.112, 8.922, 13.885], [3.81, 9.864, 6.061], [10.276, 7.11, 9.519], [6.677, 0.203, 10.768], [4.862, 6.915, 12.869], [4.441, 3.315, 13.985], [7.202, 4.192, 7.472], [10.064, 4.243, 6.084], [9.221, 6.639, 11.764], [4.807, 5.785, 11.701], [5.148, 2.332, 8.825], [7.341, 6.294, 5.873], [0.371, 0.977, 8.689], [5.866, 3.414, 13.255], [2.316, 10.263, 10.35], [2.702, 7.331, 5.55], [9.688, 4.899, 7.535], [8.979, 2.593, 8.509], [5.714, 4.137, 5.457], [3.24, 5.162, 11.767], [5.826, 4.612, 12.114], [8.678, 4.909, 9.829], [9.943, 1.676, 7.557], [2.207, 7.565, 11.121], [5.21, 1.019, 7.838], [3.38, 9.522, 12.478], [10.247, 0.575, 22.754], [3.236, 6.866, 18.89], [10.441, 1.679, 18.521], [1.498, 2.968, 20.738], [3.25, 4.385, 21.219], [1.498, 1.723, 22.326], [8.503, 6.967, 22.329], [10.329, 5.454, 17.218], [6.75, 4.386, 21.218], [8.643, 2.888, 18.57], [8.143, 1.189, 17.519], [8.421, 8.012, 18.726], [4.81, 9.428, 17.375], [3.289, 0.22, 17.564], [5.263, 1.35, 17.326], [8.509, 8.217, 20.746], [8.624, 4.258, 17.061], [1.499, 5.496, 20.938], [10.25, 9.631, 21.232], [1.501, 8.217, 20.745], [1.588, 2.892, 18.542], [10.088, 6.862, 18.608], [10.253, 8.264, 22.708], [3.249, 8.266, 22.702], [8.499, 1.72, 22.324], [3.247, 3.018, 22.694], [7.866, 8.29, 13.277], [5.024, 7.468, 14.842], [10.248, 3.016, 22.699], [4.998, 0.247, 20.935], [10.194, 9.391, 19.104], [4.739, 6.94, 16.854], [6.725, 6.372, 15.223], [6.83, 6.894, 18.605], [5.029, 7.88, 18.618], [3.307, 5.576, 17.26], [5.001, 5.5, 20.93], [1.504, 4.353, 17.1], [6.746, 3.017, 22.69], [3.268, 4.176, 19.021], [3.247, 9.634, 21.228], [6.611, 10.296, 17.038], [3.254, 5.823, 22.747], [6.778, 3.572, 19.045], [8.501, 0.244, 20.939], [10.292, 4.144, 19.06], [1.468, 9.69, 17.254], [3.216, 1.628, 18.972], [3.248, 0.577, 22.75], [1.581, 6.892, 16.989], [1.497, 0.245, 20.941], [4.996, 2.973, 20.735], [6.748, 9.634, 21.227], [8.617, 9.09, 16.933], [6.75, 5.823, 22.746], [6.822, 9.477, 18.983], [8.505, 2.968, 20.737], [8.501, 5.496, 20.935], [10.048, 0.126, 17.304], [4.918, 2.906, 18.57], [4.997, 1.723, 22.32], [5.002, 6.97, 22.325], [10.25, 5.821, 22.751], [10.25, 4.383, 21.223], [10.516, 0.938, 15.586], [1.501, 6.968, 22.33], [4.931, 4.22, 17.052], [6.752, 8.265, 22.699], [3.128, 9.408, 19.154], [5.0, 8.222, 20.743], [6.746, 0.577, 22.748], [1.491, 8.145, 18.615], [2.154, 1.818, 16.725], [2.712, 4.307, 13.855], [8.233, 7.804, 15.144], [9.874, 6.593, 15.615], [1.397, 7.191, 14.883], [2.469, 0.644, 14.451], [7.036, 3.497, 14.352], [6.403, 9.041, 15.475], [6.761, 4.524, 16.038], [3.456, 8.761, 14.96]]}, "run_times": ["melt and quench of 2 cells with the learned potential PET-MAD, 64 runs (154 atoms): 1,990 to 5,156 s each on 4 vCPUs (AMD EPYC, Intel Xeon).", "r²SCAN relaxation, 127 runs (154 atoms): 94 to 569 s each on 16 vCPUs (AMD EPYC, Intel Xeon).", "HSE06 single point, 4 runs (154 atoms): 332 to 412 s each on 16 vCPUs (AMD EPYC)."]}